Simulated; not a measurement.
{"formula": "KNaC2", "space_group": "Pnma", "property": "electronic permittivity and Born charges", "method": {"name": "HSE06 perturbation theory, with the ions held, on the structure from r²SCAN", "program": "dft", "known_error": "In our tests of HSE06 on 19 crystals without moments, the electronic permittivity was typically 2% from the measured one, and at worst 35% too low."}, "notes": ["The indices and the reflectance, at normal incidence, hold well below the gap and above the vibrations, and the polarisability is by Clausius and Mossotti's relation. A single permittivity is a mean over directions, and the single index and the reflectance follow from the mean electronic permittivity. The principal indices are listed lowest first, and the birefringence is their spread.", "Tensors have x along a and y in the plane of a and b, and a Born tensor is that of the atom at its site's listed position, with a row for each direction of the field.", "The structure's stability wasn't tested in HSE06.", "The remaining notes are on the crystal's structure and ground state.", "The gap in r²SCAN is typically 20 to 30% too narrow, by our tests."], "structure": {"cell": {"a": 7.358, "b": 5.472, "c": 7.597}, "sites": [["K", "4c", 0.0033, 0.25, 0.1918], ["Na", "4c", 0.1406, 0.25, 0.5987], ["C", "8d", 0.2155, 0.6352, 0.4112]], "relaxed_in": "r²SCAN", "starting_structure": "a calculated one from the Materials Cloud three-dimensional crystals database, as copied in the data set Massive Atomic Diversity"}, "values": {"electronic_permittivity": 2.65, "refractive_index": 1.63, "principal_refractive_indices": [1.578, 1.579, 1.723], "birefringence": 0.145, "reflectance_below_the_gap": 0.057, "electronic_polarisability_Å3_per_formula_unit": 6.48, "electronic_permittivity_tensor": [[2.49, 0, 0], [0, 2.97, 0], [0, 0, 2.49]], "born_charges_e": [{"site": "K", "mean": 1.1, "tensor": [[1.12, 0, -0.04], [0, 1.08, 0], [-0.03, 0, 1.09]]}, {"site": "Na", "mean": 1.0, "tensor": [[1.01, 0, 0.06], [0, 0.98, 0], [0.06, 0, 1.01]]}, {"site": "C", "mean": -1.05, "tensor": [[-1.06, 0.02, 0.01], [-0.01, -1.03, -0.04], [0.02, -0.06, -1.05]]}]}, "ground_state": {"method": "r²SCAN", "program": "dft", "energy_above_hull_meV_per_atom": 133, "magnetic_order": "none"}, "run_times": {"this_property": ["HSE06 single point (16 atoms, 8 k-points): 7 s on 16 vCPUs (AMD EPYC).", "HSE06 DFPT permittivity and Born charges with their ground state (16 atoms, 8 k-points, further k-points of its own for the field's response): 44 s on 16 vCPUs (Intel Xeon).", "Together these used 14 vCPU-minutes."]}}